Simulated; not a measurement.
{"material": "monolayer MoSi₂N₄ on Ti(10-11)", "family": "contacts to monolayer semiconductors", "design": {"channel": "MoSi2N4", "contact": "Ti", "face": "(10-11)"}, "system": "monolayer MoSi₂N₄ on Ti(10-11)", "channel": "MoSi₂N₄", "contact": "Ti", "contact_structure": "hcp", "contact_face": "(10-11)", "method": "One unstrained sheet on a slab of the contact, relaxed in r²SCAN+rVV10 by our DFT code, with 0.1 eV of Gaussian smearing, from a structure that the learned potential PET-MAD had chosen and relaxed. The free sheet's HSE06 band edges, with spin–orbit shifts from r²SCAN in VASP, are placed by the electrostatic potential at the sheet's innermost atoms. The values are the cells' weighted mean.", "check_against_measurements": {"summary": "Against published spectra of 18 monolayers on clean conductors (such as those of Bruix et al.), hole barriers were 0.20 eV off (root mean square, and 0.64 at worst), and the change from one channel to another 0.13 eV off, while three monolayer transistors' electron barriers (Xing et al. and Liu et al.) were 0.16 to 0.63 eV under the calculated ones. The change from one contact to another is much less sure: in those spectra it was 0.23 eV off, no better than predicting no change (0.20), and in devices, mostly of thicker flakes that were calculated as one sheet, it was 0.34 eV off against 0.42, a gain that rests on one laboratory's series, with only 5 of 14 large calculated changes measured at half their size or more. One more measured contact gave no result, as its relaxation didn't settle. A later comparison, with one spectrum each of MoSSe, WSSe, PtTe₂, phosphorene, arsenene and PbI₂ (such as that of Sakano et al.), was worse: their hole barriers were 0.38 eV off (0.73 for phosphorene), and a change of channel 0.41 eV, against 0.73 for predicting none. Beyond those, only the dichalcogenides of Mo and W, PtSe₂, InSe and GaSe were compared. The other properties, the metallic compounds and most of the other contacts weren't.", "properties": {"electron barrier": {"bar": "missed, with an error of 0.23 eV in a change of contact in spectra, against 0.20 for predicting no change, though it met the bar in devices and, over all the spectra, for a change of channel", "least_change_taken_as_resolved": "0.45 eV"}, "hole barrier": {"bar": "missed, with an error of 0.23 eV in a change of contact in spectra, against 0.20 for predicting no change, though it met the bar in devices and, over all the spectra, for a change of channel", "least_change_taken_as_resolved": "0.45 eV"}}, "failed": {"a barrier's change between two contacts, against spectra": "an error in a change of 0.23 eV, against a bar of 0.40 and 0.20 for predicting no change, though it beat that against devices"}}, "limits": "This is an ideal, clean and static contact to an undoped sheet, unlike a metal that is evaporated straight onto one. The free sheet's edges are moved rigidly, which leaves out the contact's screening of the gap and the mixing of their states. Barriers read from transistors can be far lower. Only pure Fe, Co and Ni have spin, and no charge density wave is looked for, though a contact's free top layer can relax into one. The sheet can shift one thin slab's work function by up to about 0.3 eV.", "caution": "Some of these results are doubtful; see the notes after them.", "definitions": "The electron barrier is the sheet's conduction edge less the Fermi level, and the hole barrier the Fermi level less its valence edge. The spacing is between the two facing planes of atoms. The work of separation parts the two without letting either relax.", "free_sheet": {"structure": "MoSi₂N₄ type (α₁)", "lattice_A": [2.889, 2.889], "ionisation_energy_eV": 5.873, "electron_affinity_eV": 3.496}, "values": {"electron_barrier_eV": -0.035, "hole_barrier_eV": 2.412, "work_function_of_slab_underside_eV": 4.157, "vacuum_level_change_on_adding_sheet_eV": -0.735, "rigid_work_of_separation_J_per_m2": 0.936, "spacing_between_outer_planes_A": 2.208}, "cells": [{"contact_thickness": "8 planes", "contact_strains": [0.0443, -0.0394], "area_A2": 108.44, "weight": 0.5, "values": {"electron_barrier_eV": -0.028, "hole_barrier_eV": 2.405, "work_function_of_slab_underside_eV": 4.158, "vacuum_level_change_on_adding_sheet_eV": -0.727, "rigid_work_of_separation_J_per_m2": 0.971, "spacing_between_outer_planes_A": 2.202}, "largest_force_eV_per_A": 0.04, "structure_from_learned_potential": {"cell_A": [[-4.334, -7.507, 0.0], [10.113, -7.507, 0.0], [0.0, 0.0, 30.022]], "symbols": ["Mo", "N", "Si", "N", "N", "Si", "N", "Mo", "N", "Si", "N", "N", "Si", "N", "Mo", "N", "Si", "N", "N", "Si", "N", "Mo", "N", "Si", "N", "N", "Si", "N", "Mo", "N", "Si", "N", "N", "Si", "N", "Mo", "N", "Si", "N", "N", "Si", "N", "Mo", "N", "Si", "N", "N", "Si", "N", "Mo", "N", "Si", "N", "N", "Si", "N", "Mo", "N", "Si", "N", "N", "Si", "N", "Mo", "N", "Si", "N", "N", "Si", "N", "Mo", "N", "Si", "N", "N", "Si", "N", "Mo", "N", "Si", "N", "N", "Si", "N", "Mo", "N", "Si", "N", "N", "Si", "N", "Mo", "N", "Si", "N", "N", "Si", "N", "Mo", "N", "Si", "N", "N", "Si", "N", "Ti", "Ti", "Ti", "Ti", "Ti", "Ti", "Ti", "Ti", "Ti", "Ti", "Ti", "Ti", "Ti", "Ti", "Ti", "Ti", "Ti", "Ti", "Ti", "Ti", "Ti", "Ti", "Ti", "Ti", "Ti", "Ti", "Ti", "Ti", "Ti", "Ti", "Ti", "Ti", "Ti", "Ti", "Ti", "Ti", "Ti", "Ti", "Ti", "Ti", "Ti", "Ti", "Ti", "Ti", "Ti", "Ti", "Ti", "Ti", "Ti", "Ti", "Ti", "Ti", "Ti", "Ti", "Ti", "Ti"], "positions_A": [[1.185, -17.922, 19.508], [1.183, -16.255, 20.767], [1.182, -16.259, 22.506], [2.626, -17.09, 23.013], [1.187, -16.248, 18.232], [1.2, -16.231, 16.554], [2.671, -17.041, 15.972], [-0.265, -15.429, 19.512], [-0.265, -13.762, 20.77], [-0.264, -13.759, 22.509], [1.183, -14.59, 23.008], [-0.285, -13.766, 18.227], [-0.301, -13.774, 16.547], [1.162, -14.564, 15.954], [-1.713, -12.93, 19.522], [-1.711, -11.259, 20.778], [-1.71, -11.257, 22.517], [-0.263, -12.092, 23.014], [-1.716, -11.26, 18.246], [-1.728, -11.271, 16.569], [-0.287, -12.102, 15.971], [5.515, -20.426, 19.529], [5.516, -18.757, 20.779], [5.514, -18.76, 22.518], [6.958, -19.597, 23.02], [5.518, -18.752, 18.235], [5.527, -18.756, 16.553], [6.952, -19.647, 15.992], [4.077, -17.921, 19.518], [4.073, -16.251, 20.775], [4.071, -16.256, 22.513], [5.514, -17.091, 23.02], [4.089, -16.243, 18.257], [4.117, -16.233, 16.592], [5.546, -17.073, 15.965], [2.63, -15.417, 19.511], [2.625, -13.755, 20.764], [2.626, -13.756, 22.504], [4.07, -14.587, 23.012], [2.632, -13.747, 18.21], [2.62, -13.74, 16.53], [4.092, -14.574, 15.936], [1.177, -12.931, 19.508], [1.18, -11.263, 20.772], [1.181, -11.258, 22.51], [2.628, -12.089, 23.008], [1.177, -11.266, 18.245], [1.163, -11.271, 16.576], [2.623, -12.064, 15.918], [-0.267, -10.428, 19.522], [-0.265, -8.759, 20.782], [-0.265, -8.756, 22.52], [1.182, -9.59, 23.015], [-0.266, -8.76, 18.245], [-0.282, -8.77, 16.569], [1.169, -9.609, 15.967], [6.961, -17.925, 19.522], [6.961, -16.255, 20.784], [6.959, -16.259, 22.521], [8.404, -17.096, 23.022], [6.971, -16.246, 18.252], [6.979, -16.254, 16.578], [8.393, -17.113, 15.967], [5.524, -15.414, 19.524], [5.515, -13.747, 20.773], [5.515, -13.754, 22.512], [6.958, -14.589, 23.02], [5.524, -13.745, 18.227], [5.533, -13.721, 16.548], [6.976, -14.581, 15.95], [4.072, -12.922, 19.507], [4.073, -11.255, 20.766], [4.072, -11.255, 22.506], [5.516, -12.085, 23.012], [4.073, -11.264, 18.229], [4.09, -11.262, 16.553], [5.551, -12.057, 15.936], [2.627, -10.43, 19.514], [2.627, -8.761, 20.773], [2.626, -8.756, 22.511], [4.073, -9.587, 23.009], [2.623, -8.763, 18.24], [2.622, -8.782, 16.563], [4.096, -9.597, 15.986], [1.18, -7.93, 19.526], [1.178, -6.255, 20.782], [1.179, -6.253, 22.519], [2.627, -7.087, 23.014], [1.171, -6.268, 18.258], [1.155, -6.296, 16.588], [2.586, -7.125, 15.948], [8.407, -15.424, 19.532], [8.402, -13.75, 20.785], [8.403, -13.756, 22.522], [9.848, -14.593, 23.022], [8.397, -13.746, 18.27], [8.404, -13.74, 16.609], [9.807, -14.602, 15.977], [6.959, -12.909, 19.521], [6.961, -11.244, 20.772], [6.96, -11.251, 22.511], [8.403, -12.086, 23.019], [6.969, -11.236, 18.226], [6.985, -11.221, 16.545], [8.417, -12.08, 15.955], [2.117, -10.801, 13.81], [-1.664, -6.508, 13.792], [4.455, -9.621, 13.769], [1.172, -5.121, 13.756], [7.26, -8.855, 13.805], [3.872, -4.399, 13.734], [-0.044, -0.092, 13.822], [7.765, -5.864, 13.426], [-0.245, -9.024, 13.394], [5.956, -12.179, 13.517], [2.424, -7.701, 13.571], [-1.364, -3.738, 13.414], [5.18, -7.007, 13.573], [1.412, -2.508, 13.525], [5.605, -4.868, 11.691], [-2.444, -8.086, 11.691], [3.954, -11.303, 11.691], [0.239, -7.013, 11.691], [6.636, -10.23, 11.691], [2.922, -5.941, 11.691], [-0.793, -1.651, 11.691], [6.883, -7.467, 11.314], [3.168, -3.178, 11.314], [5.232, -13.901, 11.314], [1.517, -9.612, 11.314], [-2.198, -5.322, 11.314], [4.2, -8.539, 11.314], [0.485, -4.25, 11.314], [4.812, -6.52, 9.42], [1.097, -2.23, 9.42], [3.161, -12.954, 9.42], [-0.554, -8.664, 9.42], [5.844, -11.882, 9.42], [2.129, -7.592, 9.42], [-1.586, -3.302, 9.42], [6.09, -9.118, 9.034], [2.375, -4.829, 9.034], [8.773, -8.046, 9.034], [5.058, -3.756, 9.034], [-2.991, -6.974, 9.034], [3.407, -10.191, 9.034], [-0.308, -5.901, 9.034], [4.019, -8.171, 7.33], [0.304, -3.881, 7.33], [6.702, -7.098, 7.33], [2.987, -2.809, 7.33], [5.05, -13.533, 7.33], [1.336, -9.243, 7.33], [-2.379, -4.954, 7.33], [5.297, -10.77, 7.0], [1.582, -6.48, 7.0], [7.98, -9.697, 7.0], [4.265, -5.408, 7.0], [0.55, -1.118, 7.0], [2.614, -11.842, 7.0], [-1.101, -7.552, 7.0]]}, "structure_after_dft": {"cell_A": [[-4.334, -7.507, 0.0], [10.113, -7.507, 0.0], [0.0, 0.0, 30.022]], "symbols": ["Mo", "N", "Si", "N", "N", "Si", "N", "Mo", "N", "Si", "N", "N", "Si", "N", "Mo", "N", "Si", "N", "N", "Si", "N", "Mo", "N", "Si", "N", "N", "Si", "N", "Mo", "N", "Si", "N", "N", "Si", "N", "Mo", "N", "Si", "N", "N", "Si", "N", "Mo", "N", "Si", "N", "N", "Si", "N", "Mo", "N", "Si", "N", "N", "Si", "N", "Mo", "N", "Si", "N", "N", "Si", "N", "Mo", "N", "Si", "N", "N", "Si", "N", "Mo", "N", "Si", "N", "N", "Si", "N", "Mo", "N", "Si", "N", "N", "Si", "N", "Mo", "N", "Si", "N", "N", "Si", "N", "Mo", "N", "Si", "N", "N", "Si", "N", "Mo", "N", "Si", "N", "N", "Si", "N", "Ti", "Ti", "Ti", "Ti", "Ti", "Ti", "Ti", "Ti", "Ti", "Ti", "Ti", "Ti", "Ti", "Ti", "Ti", "Ti", "Ti", "Ti", "Ti", "Ti", "Ti", "Ti", "Ti", "Ti", "Ti", "Ti", "Ti", "Ti", "Ti", "Ti", "Ti", "Ti", "Ti", "Ti", "Ti", "Ti", "Ti", "Ti", "Ti", "Ti", "Ti", "Ti", "Ti", "Ti", "Ti", "Ti", "Ti", "Ti", "Ti", "Ti", "Ti", "Ti", "Ti", "Ti", "Ti", "Ti"], "positions_A": [[1.626, -18.161, 19.504], [1.623, -16.506, 20.744], [1.625, -16.507, 22.484], [3.066, -17.335, 22.991], [1.635, -16.499, 18.199], [1.63, -16.475, 16.396], [3.167, -17.31, 16.012], [0.178, -15.686, 19.499], [0.176, -14.021, 20.771], [0.178, -14.011, 22.504], [1.626, -14.842, 22.991], [0.148, -13.995, 18.306], [0.099, -13.987, 16.61], [1.554, -14.736, 16.06], [-1.276, -13.169, 19.553], [-1.276, -11.502, 20.784], [-1.268, -11.504, 22.52], [0.179, -12.342, 23.004], [-1.28, -11.5, 18.282], [-1.311, -11.504, 16.553], [0.12, -12.34, 16.025], [5.96, -20.663, 19.554], [5.957, -18.998, 20.778], [5.956, -19.005, 22.516], [7.398, -19.843, 23.016], [5.953, -19.007, 18.236], [5.957, -19.003, 16.456], [7.385, -19.917, 16.059], [4.524, -18.172, 19.525], [4.514, -16.502, 20.766], [4.513, -16.504, 22.5], [5.954, -17.338, 23.012], [4.541, -16.502, 18.3], [4.586, -16.495, 16.604], [6.041, -17.287, 16.046], [3.066, -15.677, 19.507], [3.071, -14.016, 20.762], [3.07, -14.008, 22.498], [4.514, -14.838, 23.001], [3.074, -14.009, 18.27], [3.058, -14.004, 16.549], [4.531, -14.851, 16.026], [1.622, -13.185, 19.538], [1.625, -11.514, 20.776], [1.625, -11.508, 22.51], [3.074, -12.34, 22.994], [1.61, -11.533, 18.302], [1.592, -11.57, 16.598], [3.063, -12.351, 16.015], [0.172, -10.68, 19.549], [0.188, -9.012, 20.798], [0.181, -9.004, 22.531], [1.63, -9.84, 23.01], [0.18, -9.009, 18.328], [0.181, -9.031, 16.625], [1.59, -9.916, 16.09], [7.395, -18.171, 19.532], [7.4, -16.505, 20.792], [7.401, -16.506, 22.525], [8.846, -17.343, 23.022], [7.424, -16.485, 18.322], [7.447, -16.466, 16.622], [8.853, -17.316, 16.055], [5.967, -15.656, 19.541], [5.956, -13.993, 20.775], [5.958, -14.002, 22.512], [7.399, -14.836, 23.018], [5.966, -13.989, 18.253], [5.976, -13.95, 16.503], [7.451, -14.809, 16.062], [4.516, -13.174, 19.524], [4.518, -11.499, 20.758], [4.516, -11.503, 22.492], [5.959, -12.332, 22.998], [4.504, -11.513, 18.29], [4.495, -11.512, 16.586], [5.954, -12.262, 16.027], [3.064, -10.673, 19.524], [3.08, -9.011, 20.765], [3.071, -9.005, 22.502], [4.519, -9.836, 22.989], [3.058, -9.012, 18.245], [3.053, -9.037, 16.475], [4.514, -9.882, 16.052], [1.631, -8.178, 19.549], [1.623, -6.501, 20.793], [1.622, -6.501, 22.525], [3.069, -7.339, 23.008], [1.614, -6.509, 18.328], [1.592, -6.538, 16.629], [3.013, -7.342, 16.039], [8.856, -15.67, 19.575], [8.844, -13.99, 20.798], [8.846, -14.001, 22.529], [10.29, -14.84, 23.025], [8.852, -13.996, 18.349], [8.863, -13.996, 16.67], [10.258, -14.869, 16.091], [7.396, -13.157, 19.542], [7.4, -11.486, 20.764], [7.402, -11.497, 22.5], [8.844, -12.328, 23.011], [7.413, -11.491, 18.277], [7.402, -11.465, 16.566], [8.808, -12.365, 16.015], [1.972, -10.373, 13.9], [-1.82, -6.503, 13.889], [4.684, -9.658, 13.856], [1.294, -5.09, 13.827], [7.457, -8.81, 13.86], [3.971, -4.318, 13.735], [-0.215, 0.06, 13.833], [7.656, -5.586, 13.509], [-0.438, -9.057, 13.56], [6.038, -12.331, 13.627], [2.635, -7.784, 13.677], [-1.316, -3.856, 13.571], [5.365, -7.072, 13.746], [1.095, -2.554, 13.575], [5.605, -4.868, 11.724], [-2.444, -8.086, 11.724], [3.954, -11.303, 11.724], [0.239, -7.013, 11.724], [6.636, -10.23, 11.724], [2.922, -5.941, 11.724], [-0.793, -1.651, 11.724], [6.883, -7.467, 11.374], [3.168, -3.178, 11.374], [5.232, -13.901, 11.374], [1.517, -9.612, 11.374], [-2.198, -5.322, 11.374], [4.2, -8.539, 11.374], [0.485, -4.25, 11.374], [4.812, -6.52, 9.469], [1.097, -2.23, 9.469], [3.161, -12.954, 9.469], [-0.554, -8.664, 9.469], [5.844, -11.882, 9.469], [2.129, -7.592, 9.469], [-1.586, -3.302, 9.469], [6.09, -9.118, 9.146], [2.375, -4.829, 9.146], [8.773, -8.046, 9.146], [5.058, -3.756, 9.146], [-2.991, -6.974, 9.146], [3.407, -10.191, 9.146], [-0.308, -5.901, 9.146], [4.019, -8.171, 7.371], [0.304, -3.881, 7.371], [6.702, -7.098, 7.371], [2.987, -2.809, 7.371], [5.05, -13.533, 7.371], [1.336, -9.243, 7.371], [-2.379, -4.954, 7.371], [5.297, -10.77, 7.052], [1.582, -6.48, 7.052], [7.98, -9.697, 7.052], [4.265, -5.408, 7.052], [0.55, -1.118, 7.052], [2.614, -11.842, 7.052], [-1.101, -7.552, 7.052]]}}, {"contact_thickness": "10 planes", "contact_strains": [0.0443, -0.0394], "area_A2": 108.44, "weight": 0.5, "values": {"electron_barrier_eV": -0.041, "hole_barrier_eV": 2.418, "work_function_of_slab_underside_eV": 4.156, "vacuum_level_change_on_adding_sheet_eV": -0.744, "rigid_work_of_separation_J_per_m2": 0.902, "spacing_between_outer_planes_A": 2.214}, "largest_force_eV_per_A": 0.046, "structure_from_learned_potential": {"cell_A": [[-4.334, -7.507, 0.0], [10.113, -7.507, 0.0], [0.0, 0.0, 32.24]], "symbols": ["Mo", "N", "Si", "N", "N", "Si", "N", "Mo", "N", "Si", "N", "N", "Si", "N", "Mo", "N", "Si", "N", "N", "Si", "N", "Mo", "N", "Si", "N", "N", "Si", "N", "Mo", "N", "Si", "N", "N", "Si", "N", "Mo", "N", "Si", "N", "N", "Si", "N", "Mo", "N", "Si", "N", "N", "Si", "N", "Mo", "N", "Si", "N", "N", "Si", "N", "Mo", "N", "Si", "N", "N", "Si", "N", "Mo", "N", "Si", "N", "N", "Si", "N", "Mo", "N", "Si", "N", "N", "Si", "N", "Mo", "N", "Si", "N", "N", "Si", "N", "Mo", "N", "Si", "N", "N", "Si", "N", "Mo", "N", "Si", "N", "N", "Si", "N", "Mo", "N", "Si", "N", "N", "Si", "N", "Ti", "Ti", "Ti", "Ti", "Ti", "Ti", "Ti", "Ti", "Ti", "Ti", "Ti", "Ti", "Ti", "Ti", "Ti", "Ti", "Ti", "Ti", "Ti", "Ti", "Ti", "Ti", "Ti", "Ti", "Ti", "Ti", "Ti", "Ti", "Ti", "Ti", "Ti", "Ti", "Ti", "Ti", "Ti", "Ti", "Ti", "Ti", "Ti", "Ti", "Ti", "Ti", "Ti", "Ti", "Ti", "Ti", "Ti", "Ti", "Ti", "Ti", "Ti", "Ti", "Ti", "Ti", "Ti", "Ti", "Ti", "Ti", "Ti", "Ti", "Ti", "Ti", "Ti", "Ti", "Ti", "Ti", "Ti", "Ti", "Ti", "Ti"], "positions_A": [[1.17, -17.906, 21.726], [1.167, -16.239, 22.984], [1.167, -16.242, 24.724], [2.611, -17.074, 25.23], [1.171, -16.233, 20.45], [1.185, -16.215, 18.772], [2.656, -17.025, 18.19], [-0.28, -15.413, 21.73], [-0.281, -13.746, 22.988], [-0.28, -13.744, 24.727], [1.167, -14.574, 25.226], [-0.301, -13.75, 20.446], [-0.316, -13.757, 18.766], [1.147, -14.547, 18.173], [-1.729, -12.914, 21.74], [-1.726, -11.243, 22.996], [-1.725, -11.241, 24.735], [-0.279, -12.076, 25.232], [-1.731, -11.244, 20.464], [-1.742, -11.255, 18.787], [-0.302, -12.086, 18.189], [5.5, -20.41, 21.747], [5.501, -18.74, 22.997], [5.499, -18.744, 24.736], [6.943, -19.581, 25.238], [5.503, -18.735, 20.454], [5.512, -18.74, 18.772], [6.936, -19.632, 18.212], [4.062, -17.904, 21.736], [4.058, -16.235, 22.993], [4.055, -16.24, 24.731], [5.499, -17.075, 25.238], [4.074, -16.227, 20.474], [4.101, -16.217, 18.809], [5.531, -17.056, 18.181], [2.614, -15.401, 21.729], [2.61, -13.739, 22.982], [2.61, -13.74, 24.723], [4.055, -14.571, 25.23], [2.617, -13.731, 20.429], [2.605, -13.724, 18.749], [4.076, -14.558, 18.154], [1.162, -12.915, 21.726], [1.164, -11.247, 22.99], [1.165, -11.242, 24.728], [2.613, -12.073, 25.226], [1.163, -11.25, 20.462], [1.148, -11.255, 18.793], [2.609, -12.049, 18.135], [-0.282, -10.413, 21.739], [-0.28, -8.743, 23.0], [-0.28, -8.74, 24.738], [1.167, -9.574, 25.233], [-0.282, -8.744, 20.462], [-0.298, -8.754, 18.786], [1.153, -9.592, 18.183], [6.946, -17.909, 21.741], [6.946, -16.239, 23.001], [6.944, -16.243, 24.739], [8.388, -17.079, 25.24], [6.956, -16.23, 20.47], [6.964, -16.238, 18.795], [8.377, -17.098, 18.183], [5.509, -15.398, 21.742], [5.5, -13.731, 22.992], [5.5, -13.738, 24.73], [6.942, -14.573, 25.238], [5.509, -13.729, 20.445], [5.518, -13.706, 18.766], [6.961, -14.565, 18.167], [4.057, -12.906, 21.725], [4.058, -11.239, 22.984], [4.056, -11.239, 24.724], [5.501, -12.069, 25.23], [4.058, -11.248, 20.447], [4.075, -11.246, 18.771], [5.537, -12.041, 18.154], [2.612, -10.414, 21.732], [2.612, -8.745, 22.991], [2.611, -8.74, 24.729], [4.058, -9.571, 25.227], [2.608, -8.748, 20.458], [2.607, -8.766, 18.781], [4.081, -9.582, 18.203], [1.164, -7.915, 21.743], [1.163, -6.239, 23.0], [1.164, -6.237, 24.737], [2.611, -7.071, 25.232], [1.155, -6.253, 20.476], [1.14, -6.28, 18.807], [2.571, -7.11, 18.166], [8.391, -15.408, 21.75], [8.387, -13.734, 23.003], [8.388, -13.74, 24.74], [9.832, -14.577, 25.24], [8.382, -13.73, 20.487], [8.389, -13.724, 18.826], [9.792, -14.586, 18.192], [6.944, -12.893, 21.739], [6.945, -11.228, 22.99], [6.945, -11.235, 24.73], [8.388, -12.069, 25.237], [6.954, -11.22, 20.445], [6.969, -11.204, 18.764], [8.402, -12.063, 18.173], [2.106, -10.79, 16.028], [-1.674, -6.495, 16.01], [4.445, -9.606, 15.988], [1.151, -5.108, 15.979], [7.241, -8.841, 16.023], [3.858, -4.382, 15.953], [-0.06, -0.088, 16.044], [7.759, -5.85, 15.665], [-0.246, -9.007, 15.634], [5.945, -12.167, 15.741], [2.415, -7.683, 15.794], [-1.372, -3.723, 15.648], [5.173, -6.988, 15.8], [1.415, -2.494, 15.756], [5.605, -4.868, 13.902], [-2.444, -8.086, 13.902], [3.954, -11.303, 13.902], [0.239, -7.013, 13.902], [6.636, -10.23, 13.902], [2.922, -5.941, 13.902], [-0.793, -1.651, 13.902], [6.883, -7.467, 13.528], [3.168, -3.178, 13.528], [5.232, -13.901, 13.528], [1.517, -9.612, 13.528], [-2.198, -5.322, 13.528], [4.2, -8.539, 13.528], [0.485, -4.25, 13.528], [4.812, -6.52, 11.665], [1.097, -2.23, 11.665], [3.161, -12.954, 11.665], [-0.554, -8.664, 11.665], [5.844, -11.882, 11.665], [2.129, -7.592, 11.665], [-1.586, -3.302, 11.665], [6.09, -9.118, 11.302], [2.375, -4.829, 11.302], [8.773, -8.046, 11.302], [5.058, -3.756, 11.302], [-2.991, -6.974, 11.302], [3.407, -10.191, 11.302], [-0.308, -5.901, 11.302], [4.019, -8.171, 9.431], [0.304, -3.881, 9.431], [6.702, -7.098, 9.431], [2.987, -2.809, 9.431], [5.05, -13.533, 9.431], [1.336, -9.243, 9.431], [-2.379, -4.954, 9.431], [5.297, -10.77, 9.027], [1.582, -6.48, 9.027], [7.98, -9.697, 9.027], [4.265, -5.408, 9.027], [0.55, -1.118, 9.027], [2.614, -11.842, 9.027], [-1.101, -7.552, 9.027], [3.226, -9.822, 7.326], [-0.489, -5.533, 7.326], [5.908, -8.75, 7.326], [2.194, -4.46, 7.326], [8.591, -7.677, 7.326], [0.543, -10.894, 7.326], [-3.172, -6.605, 7.326], [4.504, -12.421, 7.0], [0.789, -8.131, 7.0], [7.186, -11.348, 7.0], [3.472, -7.059, 7.0], [-0.243, -2.77, 7.0], [6.155, -5.987, 7.0], [-1.894, -9.204, 7.0]]}, "structure_after_dft": {"cell_A": [[-4.334, -7.507, 0.0], [10.113, -7.507, 0.0], [0.0, 0.0, 32.24]], "symbols": ["Mo", "N", "Si", "N", "N", "Si", "N", "Mo", "N", "Si", "N", "N", "Si", "N", "Mo", "N", "Si", "N", "N", "Si", "N", "Mo", "N", "Si", "N", "N", "Si", "N", "Mo", "N", "Si", "N", "N", "Si", "N", "Mo", "N", "Si", "N", "N", "Si", "N", "Mo", "N", "Si", "N", "N", "Si", "N", "Mo", "N", "Si", "N", "N", "Si", "N", "Mo", "N", "Si", "N", "N", "Si", "N", "Mo", "N", "Si", "N", "N", "Si", "N", "Mo", "N", "Si", "N", "N", "Si", "N", "Mo", "N", "Si", "N", "N", "Si", "N", "Mo", "N", "Si", "N", "N", "Si", "N", "Mo", "N", "Si", "N", "N", "Si", "N", "Mo", "N", "Si", "N", "N", "Si", "N", "Ti", "Ti", "Ti", "Ti", "Ti", "Ti", "Ti", "Ti", "Ti", "Ti", "Ti", "Ti", "Ti", "Ti", "Ti", "Ti", "Ti", "Ti", "Ti", "Ti", "Ti", "Ti", "Ti", "Ti", "Ti", "Ti", "Ti", "Ti", "Ti", "Ti", "Ti", "Ti", "Ti", "Ti", "Ti", "Ti", "Ti", "Ti", "Ti", "Ti", "Ti", "Ti", "Ti", "Ti", "Ti", "Ti", "Ti", "Ti", "Ti", "Ti", "Ti", "Ti", "Ti", "Ti", "Ti", "Ti", "Ti", "Ti", "Ti", "Ti", "Ti", "Ti", "Ti", "Ti", "Ti", "Ti", "Ti", "Ti", "Ti", "Ti"], "positions_A": [[1.11, -17.278, 21.731], [1.114, -15.622, 22.977], [1.111, -15.617, 24.717], [2.554, -16.446, 25.216], [1.112, -15.618, 20.43], [1.116, -15.621, 18.624], [2.635, -16.463, 18.268], [-0.33, -14.8, 21.751], [-0.333, -13.127, 23.008], [-0.336, -13.118, 24.74], [1.112, -13.952, 25.222], [-0.361, -13.127, 20.542], [-0.391, -13.163, 18.843], [1.053, -13.909, 18.247], [-1.786, -12.282, 21.795], [-1.78, -10.61, 23.023], [-1.783, -10.61, 24.757], [-0.335, -11.449, 25.238], [-1.792, -10.622, 20.534], [-1.795, -10.642, 18.813], [-0.404, -11.526, 18.294], [5.436, -19.771, 21.786], [5.438, -18.103, 23.014], [5.439, -18.111, 24.75], [6.882, -18.948, 25.253], [5.456, -18.103, 20.514], [5.457, -18.08, 18.791], [6.874, -18.991, 18.29], [4.005, -17.269, 21.754], [3.994, -15.603, 22.985], [3.997, -15.61, 24.722], [5.436, -16.442, 25.238], [4.017, -15.599, 20.491], [4.034, -15.565, 18.758], [5.522, -16.389, 18.278], [2.546, -14.785, 21.729], [2.55, -13.118, 22.984], [2.553, -13.114, 24.718], [3.997, -13.943, 25.219], [2.526, -13.1, 20.52], [2.483, -13.084, 18.823], [3.928, -13.872, 18.294], [1.096, -12.276, 21.759], [1.105, -10.616, 22.998], [1.108, -10.614, 24.736], [2.556, -11.447, 25.217], [1.083, -10.612, 20.468], [1.049, -10.621, 18.698], [2.527, -11.44, 18.239], [-0.339, -9.78, 21.769], [-0.336, -8.114, 23.031], [-0.338, -8.11, 24.763], [1.111, -8.948, 25.243], [-0.338, -8.088, 20.562], [-0.344, -8.087, 18.864], [1.054, -8.909, 18.276], [6.891, -17.279, 21.783], [6.883, -15.605, 23.019], [6.884, -15.611, 24.752], [8.327, -16.448, 25.255], [6.914, -15.606, 20.556], [6.956, -15.608, 18.86], [8.372, -16.471, 18.32], [5.446, -14.768, 21.752], [5.441, -13.107, 22.989], [5.442, -13.11, 24.727], [6.882, -13.941, 25.241], [5.459, -13.112, 20.457], [5.445, -13.094, 18.693], [6.943, -13.971, 18.235], [4.002, -12.288, 21.743], [4.0, -10.616, 22.981], [3.999, -10.612, 24.716], [5.443, -11.442, 25.217], [3.995, -10.633, 20.507], [3.985, -10.65, 18.8], [5.48, -11.407, 18.226], [2.543, -9.793, 21.749], [2.562, -8.128, 23.007], [2.555, -8.114, 24.74], [4.004, -8.947, 25.221], [2.538, -8.12, 20.532], [2.524, -8.146, 18.829], [3.957, -8.997, 18.294], [1.11, -7.279, 21.801], [1.101, -5.603, 23.034], [1.105, -5.606, 24.765], [2.554, -6.446, 25.244], [1.097, -5.611, 20.574], [1.092, -5.625, 18.889], [2.492, -6.481, 18.294], [8.336, -14.768, 21.798], [8.323, -13.095, 23.019], [8.328, -13.107, 24.754], [9.77, -13.946, 25.256], [8.335, -13.102, 20.527], [8.339, -13.069, 18.818], [9.762, -13.929, 18.276], [6.883, -12.273, 21.754], [6.885, -10.6, 22.987], [6.886, -10.606, 24.723], [8.327, -11.437, 25.24], [6.9, -10.61, 20.514], [6.916, -10.594, 18.807], [8.357, -11.404, 18.254], [2.22, -10.812, 15.991], [-1.61, -6.429, 16.007], [4.564, -9.404, 16.135], [1.026, -5.274, 16.104], [7.264, -8.652, 16.044], [3.871, -4.138, 16.035], [0.025, -0.078, 16.096], [7.985, -6.053, 15.961], [-0.128, -9.087, 15.878], [5.922, -12.079, 15.776], [2.416, -7.849, 15.592], [-1.379, -3.772, 15.761], [5.198, -6.802, 15.883], [1.34, -2.652, 15.697], [5.605, -4.868, 13.938], [-2.444, -8.086, 13.938], [3.954, -11.303, 13.938], [0.239, -7.013, 13.938], [6.636, -10.23, 13.938], [2.922, -5.941, 13.938], [-0.793, -1.651, 13.938], [6.883, -7.467, 13.568], [3.168, -3.178, 13.568], [5.232, -13.901, 13.568], [1.517, -9.612, 13.568], [-2.198, -5.322, 13.568], [4.2, -8.539, 13.568], [0.485, -4.25, 13.568], [4.812, -6.52, 11.7], [1.097, -2.23, 11.7], [3.161, -12.954, 11.7], [-0.554, -8.664, 11.7], [5.844, -11.882, 11.7], [2.129, -7.592, 11.7], [-1.586, -3.302, 11.7], [6.09, -9.118, 11.366], [2.375, -4.829, 11.366], [8.773, -8.046, 11.366], [5.058, -3.756, 11.366], [-2.991, -6.974, 11.366], [3.407, -10.191, 11.366], [-0.308, -5.901, 11.366], [4.019, -8.171, 9.465], [0.304, -3.881, 9.465], [6.702, -7.098, 9.465], [2.987, -2.809, 9.465], [5.05, -13.533, 9.465], [1.336, -9.243, 9.465], [-2.379, -4.954, 9.465], [5.297, -10.77, 9.13], [1.582, -6.48, 9.13], [7.98, -9.697, 9.13], [4.265, -5.408, 9.13], [0.55, -1.118, 9.13], [2.614, -11.842, 9.13], [-1.101, -7.552, 9.13], [3.226, -9.822, 7.36], [-0.489, -5.533, 7.36], [5.908, -8.75, 7.36], [2.194, -4.46, 7.36], [8.591, -7.677, 7.36], [0.543, -10.894, 7.36], [-3.172, -6.605, 7.36], [4.504, -12.421, 7.045], [0.789, -8.131, 7.045], [7.186, -11.348, 7.045], [3.472, -7.059, 7.045], [-0.243, -2.77, 7.045], [6.155, -5.987, 7.045], [-1.894, -9.204, 7.045]]}}], "notes_on_the_results": {"notes": ["in the slab's own method the sheet's conduction edge lies at −0.11 eV from the Fermi level, so with 0.1 eV of smearing electrons enter that band and hold the Fermi level there; the electron barrier uses HSE06's edge with its spin–orbit shift, which lies at +0.07 eV from that one", "some of the sheet's atoms lie about a bond's length from the contact's, so mixed states may lie in its gap"]}, "run_times": ["starting structure from the learned potential PET-MAD, 2 runs (161 to 175 atoms): 124 to 196 s each on 16 vCPUs (AMD EPYC).", "r²SCAN+rVV10 relaxation in our DFT code, 2 runs (161 to 175 atoms): 1,689 to 3,735 s each on 60 vCPUs (AMD EPYC, Intel Xeon).", "r²SCAN+rVV10 single point in our DFT code, 2 runs (161 to 175 atoms): 256 to 266 s each on 60 vCPUs (AMD EPYC).", "r²SCAN+rVV10 single points on the whole and its two parts in our DFT code, 2 runs (161 to 175 atoms): 220 to 315 s each on 60 vCPUs (AMD EPYC)."]}